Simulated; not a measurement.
{"film": "amorphous In–Ga–Zn oxide (In:Ga:Zn = 1:4:1)", "defect": "an oxygen vacancy", "method": "Plane-wave PAW DFT in VASP 6.6.1, with the potentials In_d, Ga_d_GW, Zn, O and H, at 450 eV, in a periodic amorphous cell of about 72 metal atoms, made self-consistent at the one k-point (¼, ¼, ¼). Each run begins with a rough one in PBEsol, which in a charged cell gives a BRMIX warning, as it starts from neutral atoms. Every run is a single point at a structure that r²SCAN relaxed in our DFT code, in a cell that a learned potential had quenched. A defect's structure is a minimum from a search about one site. It needn't be the lowest there, nor its charge the stable one. The cell has one defect for about 100 O, and a uniform background cancels any charge. Its O are matched to the perfect film's by the least movement, which also names any vacant site, and a distance from the defect is from the nearest of that site and its H. r²SCAN and LAK are meta-GGAs, and HSE06 is a screened hybrid. A hyperfine coupling, as ESR or ENDOR sees it, is between the cell's one unpaired electron and a nucleus, with the atoms at rest, scalar relativity and no spin–orbit coupling. It has an isotropic (Fermi contact) part and a dipolar one, and its principal values include both. The core's polarisation is included for O, and left out for the metals. The nuclear g-factors are 5.586 for ¹H, −0.758 for ¹⁷O, 1.231 for ¹¹⁵In, 1.344 for ⁶⁹Ga and 0.350 for ⁶⁷Zn, from PySCF's table. An atom's spin is that within its own sphere, so the atoms' spins add up to less than one, and H's small sphere holds only about 37% of a neutral H atom's. The spread is the share of the atoms over which the spin lies, by the participation ratio of their spins' sizes. The pattern's standard deviation is that in field of all the ESR lines together, resolved splittings included, from the couplings of all the cell's In, Ga and H, taken as those isotopes, over all directions, at a g of 2 and in a much greater field. It isn't one line's width, and where one nucleus gives most of it, ESR may see separate lines. In, Ga and Zn count as bonded to O within 2.65, 2.35 and 2.5 Å, and to H within 2.45, 2.2 and 2.25, and H to O within 1.3.", "film's_making": "The film is modelled by 8 cubic, periodic and stoichiometric cells of 174 atoms, with no surface and no hydrogen of their own. A learned potential cooled each from a melt, at 10 K/ps from 1,900 to 700 K, at no pressure. r²SCAN relaxed the cells to zero pressure, though a cube keeps a shear stress of about 1 GPa, and aged them: it put a vacancy (neutral, and +2) or a proton at each O, or a hydride beside each metal atom, relaxed, undid that and relaxed again, and kept any form that was over 0.04 eV lower with no O–O or metal–metal bond. A wider search can still find lower ones. A sputtered or ALD film isn't made so, and its structure may differ.", "known_errors": "Such a form is almost never the stable one, and many sites have none. Of about 2,100, 99% lay over the mean of the two neighbouring charges in HSE06, and a neutral H atom by 1.7 to 3.2 eV. In eight small radicals in r²SCAN, each element's largest principal values were on average within 3% of those of PySCF with all electrons. In another, whose spin lies in a p orbital of O, r²SCAN's isotropic part there was 50% too large, and HSE06's 4%. At a Zn with spin in its d shell, the core's term that is left out can exceed the isotropic coupling. In six defects' cells in r²SCAN, four k-points moved the largest isotropic coupling by at most 3%, though in three the gap closed, so a larger cell, which wasn't tried, might not hold the electron so. LAK's and HSE06's values are at r²SCAN's structure, and would differ at their own. No second code has repeated a film.", "lab_check": "Against the largest principal values at ten nuclei, of interstitial Zn in ZnSe, H in CaF₂, muonium in MgO and the radicals ZnH, GaO and InO, HSE06's median miss was 5%, with eight within 30%, which passes our bars of 15% and three quarters. r²SCAN's was 5%, and LAK's 6%. But the only Ga and In among them, in GaO and InO, were 46 and 68% too small in HSE06, 30 and 44% in r²SCAN, and 10 and 12% in LAK. We found no measured coupling of a vacancy, or in a film.", "series": "Hyperfine couplings: oxygen vacancies in amorphous In–Ga–Zn oxide (In:Ga:Zn = 1:4:1)", "cell": {"name": "cell 2, site 75, from a later search", "atoms_with_no_defect": "In12 Ga48 Zn12 O102", "side_Å": 12.82, "film's_density_g/cm³": 5.53}, "charge": "+1", "metals_about_the_vacant_site_in_the_perfect_film": "InGa2", "atoms_within_4_Å_of_the_defect_or_described_below,_by_their_numbers_in_this_cell,_xyz_in_Å": "the vacant site: 0.00 0.00 0.00; Ga 46: 1.52 -0.77 -0.18; In 11: -0.01 1.36 -1.70; O 146: 1.77 0.17 -1.80; Ga 27: -2.16 -1.20 0.97; O 88: -0.73 -2.22 1.41; O 114: 1.10 2.49 -0.40; O 101: -2.56 -0.70 -0.79; O 112: -2.29 0.53 1.50; O 148: 1.26 -2.56 -0.58; O 126: 2.90 0.31 0.51; In 6: -3.09 1.44 -0.19; Ga 55: 2.83 1.83 -0.71; O 124: -1.92 2.46 -1.60; O 98: -1.31 0.51 -3.25; Ga 54: -2.29 -0.97 -2.59; Ga 37: 0.38 -3.61 0.90; O 143: 1.27 -0.09 3.72; O 96: -1.32 3.18 1.96; O 131: -1.03 -2.14 -3.21; In 1: 3.34 -0.41 -3.16; In 3: -1.75 -3.20 3.23", "electrons": "one more than O²⁻, OH⁻, H⁻ and H₂ need", "spin's_spread": {"r²SCAN": 0.036, "LAK": 0.038, "HSE06": 0.032}, "atom_with_the_most_spin_in_its_sphere": {"r²SCAN": "Ga 46", "LAK": "Ga 46", "HSE06": "Ga 46"}, "nuclei,_which_are_any_H_and_the_atoms_with_the_most_spin_or_contact_density": [{"nucleus": "⁶⁹Ga of atom 46", "neighbours": "O at 1.85, 1.89 and 1.89 Å; nearest metal Ga at 2.96 Å", "from_the_defect_Å": 1.71, "in_the_perfect_film": "O at 1.84, 1.84, 1.86 and 1.89 Å; nearest metal Ga at 2.92 Å", "moved_from_there_Å": 0.14, "spin_in_s,_p_and_d": {"r²SCAN": "0.122 0.092 0.009", "LAK": "0.124 0.090 0.008", "HSE06": "0.125 0.092 0.012"}, "isotropic_coupling_MHz": {"r²SCAN": 2407, "LAK": 2468, "HSE06": 2437}, "principal_values_MHz": {"r²SCAN": [2346, 2351, 2524], "LAK": [2404, 2408, 2594], "HSE06": [2374, 2379, 2557]}}, {"nucleus": "¹⁷O of atom 146", "neighbours_(and_how_many_O_each_metal_has)": "Ga at 1.89 Å (3 O), In at 2.15 Å (5 O), In at 2.15 Å (5 O), Ga at 2.25 Å (5 O)", "from_the_defect_Å": 2.53, "in_the_perfect_film": "Ga at 1.89 Å (4 O), In at 2.11 Å (5 O), Ga at 2.16 Å (5 O), In at 2.21 Å (6 O)", "moved_from_there_Å": 0.14, "spin_in_s,_p_and_d": {"r²SCAN": "0.010 0.060 0.000", "LAK": "0.009 0.063 0.000", "HSE06": "0.011 0.059 0.000"}, "isotropic_coupling_MHz": {"r²SCAN": -89, "LAK": -89, "HSE06": -96}, "principal_values_MHz": {"r²SCAN": [-77, -77, -114], "LAK": [-77, -77, -113], "HSE06": [-83, -84, -122]}}, {"nucleus": "¹¹⁵In of atom 11", "neighbours": "O at 2.05, 2.11, 2.15, 2.19 and 2.20 Å; nearest metal Ga at 2.81 Å", "from_the_defect_Å": 2.18, "in_the_perfect_film": "O at 2.08, 2.13, 2.15, 2.21, 2.21 and 2.25 Å; nearest metal Ga at 2.82 Å", "moved_from_there_Å": 0.05, "spin_in_s,_p_and_d": {"r²SCAN": "0.021 0.016 0.007", "LAK": "0.019 0.016 0.007", "HSE06": "0.024 0.018 0.007"}, "isotropic_coupling_MHz": {"r²SCAN": 626, "LAK": 545, "HSE06": 685}, "principal_values_MHz": {"r²SCAN": [601, 606, 673], "LAK": [518, 523, 595], "HSE06": [657, 661, 737]}}, {"nucleus": "¹⁷O of atom 148", "neighbours_(and_how_many_O_each_metal_has)": "Ga at 1.82 Å (4 O), Ga at 1.85 Å (3 O), Ga at 2.02 Å (5 O)", "from_the_defect_Å": 2.91, "in_the_perfect_film": "Ga at 1.82 Å (4 O), Ga at 1.84 Å (4 O), Ga at 2.11 Å (5 O)", "moved_from_there_Å": 0.05, "spin_in_s,_p_and_d": {"r²SCAN": "0.008 0.033 0.000", "LAK": "0.008 0.037 0.000", "HSE06": "0.008 0.033 0.000"}, "isotropic_coupling_MHz": {"r²SCAN": -70.8, "LAK": -71.4, "HSE06": -72.5}, "principal_values_MHz": {"r²SCAN": [-63.3, -63.9, -85.2], "LAK": [-64.2, -64.3, -85.9], "HSE06": [-64.8, -65.6, -87.1]}}, {"nucleus": "¹¹⁵In of atom 1", "neighbours": "O at 2.04, 2.11, 2.15, 2.18 and 2.22 Å; nearest metal Ga at 2.94 Å", "from_the_defect_Å": 4.61, "in_the_perfect_film": "O at 2.04, 2.11, 2.11, 2.19 and 2.22 Å; nearest metal Ga at 2.94 Å", "moved_from_there_Å": 0.07, "spin_in_s,_p_and_d": {"r²SCAN": "0.008 0.005 0.002", "LAK": "0.007 0.005 0.002", "HSE06": "0.008 0.005 0.002"}, "isotropic_coupling_MHz": {"r²SCAN": 236, "LAK": 196, "HSE06": 219}, "principal_values_MHz": {"r²SCAN": [229, 231, 248], "LAK": [189, 190, 208], "HSE06": [212, 213, 233]}}, {"nucleus": "¹¹⁵In of atom 3", "neighbours": "O at 2.07, 2.08, 2.12, 2.20 and 2.31 Å; nearest metal Zn at 2.89 Å", "from_the_defect_Å": 4.87, "in_the_perfect_film": "O at 2.06, 2.11, 2.14, 2.18 and 2.25 Å; nearest metal Zn at 2.94 Å", "moved_from_there_Å": 0.19, "spin_in_s,_p_and_d": {"r²SCAN": "0.003 0.000 0.000", "LAK": "0.002 0.000 0.000", "HSE06": "0.002 0.000 0.000"}, "isotropic_coupling_MHz": {"r²SCAN": 88.0, "LAK": 71.2, "HSE06": 61.5}, "principal_values_MHz": {"r²SCAN": [87.4, 87.5, 89.1], "LAK": [70.4, 70.6, 72.6], "HSE06": [60.8, 60.9, 62.6]}}], "ESR_pattern's_standard_deviation_mT": {"whole": {"r²SCAN": 119.1, "LAK": 115.8, "HSE06": 122.7}, "without_the_nucleus_that_adds_most": {"r²SCAN": 70.1, "LAK": 60.6, "HSE06": 74.6}}, "run_times": ["r²SCAN single point with spin, and hyperfine couplings, in VASP (173 atoms): 2,063 s on 16 vCPUs (Intel Xeon).", "LAK single point with spin, and hyperfine couplings, in VASP (173 atoms): 2,880 s on 16 vCPUs (Intel Xeon).", "HSE06 single point with spin, and hyperfine couplings, in VASP (173 atoms): 4,320 s on 32 vCPUs (AMD EPYC)."]}